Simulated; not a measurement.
{"formula": "Ca7Sb3O2", "space_group": "I4/mmm", "property": "plasma frequency and Fermi velocity", "method": {"name": "r²SCAN", "program": "The DFT code and BoltzTraP2 26.3.1", "known_error": "In our tests on 28 metals, its plasma frequencies missed the measured ones by 13% in the median and were mostly too high, most of all in the magnets Fe and FeSn, at 1.7 and 2.6 times the measured."}, "notes": ["BoltzTraP2 interpolated the bands from 198 irreducible k-points. The sums over the Fermi surface are at 300 K, without spin–orbit coupling. The plasma frequency is Drude's, unscreened. All electrons are taken to have one mean free path λ, which isn't calculated. Correlations that make electrons heavier are left out."], "structure": {"cell": {"a": 4.708, "c": 26.18}, "sites": [["Ca", "2a", 0, 0, 0], ["Ca", "4e", 0, 0, 0.1993], ["Ca", "8g", 0, 0.5, 0.0939], ["Sb", "2b", 0, 0, 0.5], ["Sb", "4e", 0, 0, 0.3205], ["O", "4e", 0, 0, 0.0898]], "relaxed_in": "r²SCAN", "starting_structure": "a calculated one from the Alexandria database"}, "values": {"plasma_frequency_eV": 1.96, "rms_fermi_velocity_1e5_m_per_s": 3.4, "resistivity_times_mean_free_path_1e-16_ohm_m2": 46.4, "lowest_plasma_frequency_eV": 0.85, "highest_plasma_frequency_eV": 2.33, "resistivity_times_mean_free_path_along_best_axis_1e-16_ohm_m2": 33.7, "resistivity_times_mean_free_path_along_worst_axis_1e-16_ohm_m2": 190}, "ground_state": {"method": "r²SCAN", "program": "dft", "energy_above_hull_meV_per_atom": 54, "magnetic_order": "none"}, "notes_on_the_results": {"notes": ["The plasma frequency is 2.33 eV in the ab plane and 0.85 along c, with a root mean square of 1.96. On their own k-mesh, these sums have 0.31 states per eV and atom at the Fermi level.", "The resistivity times λ is 33.7 × 10⁻¹⁶ Ω m² in the ab plane and 190 along c, with a harmonic mean of 46.4."]}, "run_times": {"this_property": ["r²SCAN single point with band energies (12 atoms, 144 k-points, bands at 35 k-points): 19 s on 4 vCPUs (AMD EPYC).", "r²SCAN single point with band energies, 4 runs (12 atoms, 144 k-points): from 9 s (bands at 87 k-points) to 38 s (bands at 320 k-points) on 16 vCPUs (AMD EPYC), summing to 93 s.", "BoltzTraP2, band interpolation and Boltzmann transport, 3 runs (12 atoms, 8 bands): from 3 s (35 irreducible k-points) to 3 s (198 irreducible k-points) on 4 vCPUs (AMD EPYC), summing to 9 s.", "Together these used 27 vCPU-minutes."]}}